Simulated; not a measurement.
{"formula": "K3PrTm2Te6", "space_group": "C2/m", "property": "effective masses", "method": {"name": "r²SCAN+rVV10 without spin–orbit coupling or phonons, as the bare bands' conductivity masses, averaged over each edge's carriers at 300 K", "program": "Our DFT code and BoltzTraP2 26.3.1", "known_error": "We have no test with 4f electrons in the core, and in our tests against HSE06 with spin–orbit coupling, r²SCAN's mean masses were 8% off for the electrons of 12 semiconductors and 13% off for the holes of nine, which were mostly too light."}, "notes": ["A carrier's mass is the harmonic mean over directions.", "The distance to the next band is the least at one k-point, among the states within 0.1 eV of the edge.", "Spin–orbit coupling on its heavy atoms can change the masses markedly.", "Real 4f levels, which are left out, can lie within the gap, and then take the place of a band edge.", "Coordinates of k are in the reciprocal axes of the conventional cell.", "The remaining notes are on the crystal's structure and ground state.", "Pr and Tm are calculated as trivalent, with their 4f electrons held in the core, so those moments and levels are left out. Their PAW files are pslibrary's, regenerated with an added f projector that was set by agreement with VASP.", "Tm's empty 4f level may really lie below the conduction band, and narrow the gap.", "The gap in r²SCAN+rVV10 is typically 20 to 30% too narrow, by our tests.", "With spin–orbit coupling a gap in r²SCAN+rVV10 is usually too narrow, so it needn't be nearer the real one than the gap without.", "The ground state's values with spin–orbit coupling are our DFT code's without it, plus the changes that VASP finds in r²SCAN, since our DFT code can't add it with our PAW files that hold 4f electrons in the core."], "caution": "The crystal's structure or ground state is in some doubt; see the notes after the results.", "structure": {"cell": {"a": 7.753, "b": 13.433, "c": 8.506, "beta": 107.73}, "sites": [["K", "2a", 0, 0, 0], ["K", "4g", 0, 0.3375, 0], ["Pr", "2d", 0, 0.5, 0.5], ["Tm", "4h", 0, 0.1673, 0.5], ["Te", "4i", 0.2244, 0, 0.711], ["Te", "8j", 0.2439, 0.3271, 0.7127]], "relaxed_in": "r²SCAN+rVV10", "starting_structure": "a calculated one from the Alexandria database"}, "values": {"electron_mass_mₑ": 0.49, "electron_masses_by_direction_mₑ": {"along a": 0.42, "along b": 0.42, "normal to the ab plane": 0.74}, "electron_density_of_states_mass_mₑ": 1.4, "effective_density_of_conduction_states_at_300_K_per_cm3": 4.1e+19, "conduction_bottom_at": "zone-boundary point k = (0.5, 0.5, −0.5)", "distance_to_the_next_conduction_band_eV": 0.19, "hole_mass_mₑ": 0.53, "hole_masses_by_direction_mₑ": {"along a": 0.38, "along b": 0.38, "normal to the ab plane": 2.3}, "hole_density_of_states_mass_mₑ": 0.96, "effective_density_of_valence_states_at_300_K_per_cm3": 2.3e+19, "valence_top_at": "Γ", "distance_to_the_next_valence_band_eV": 0.0}, "ground_state": {"method": "r²SCAN+rVV10", "program": "our DFT code", "energy_above_hull_meV_per_atom": 5, "magnetic_order_without_4f_moments": "none"}, "notes_on_the_results": {"notes": ["The remaining notes are on the crystal's structure and ground state.", "The ground state's band edges weren't searched for again with spin–orbit coupling, so its gap with that may be too wide."]}, "run_times": {"this_property": ["Our DFT code, r²SCAN+rVV10 single point with band energies, 6 runs (12 atoms, 3×3×3 k-mesh): from 8 s (bands at 166 k-points) to 35 s (bands at 320 k-points) on 16 vCPUs, summing to 1.8 min.", "BoltzTraP2, band interpolation and Boltzmann transport (12 atoms, 6 bands, 721 irreducible k-points): 35 s on 4 vCPUs (AMD EPYC).", "Together these used 31 vCPU-minutes."]}}